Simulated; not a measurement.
{"series": "A metal's adatom takes a ligand from the terrace and desorbs (the metal and its face: Mo on Mo(110); the element that it takes: Cl; its other ligands, which are O atoms: 0; the atoms of that element on the cell's terrace: 1)", "what_changes": "the atoms of that element that it already has", "about": "These values are gathered from the members' own records, and the series may have further members that aren't given here. A pair of members is compared in the methods that have both. The methods disagree on it if two put it in opposite orders, each by more than any stated margin, and it's otherwise too close to tell if one is within that margin. Signs are counted likewise. A percentage is null where the mean size is within the margin. Agreement between methods doesn't show that they're right.", "quantities": [{"quantity": "the reaction energy of the ligand's uptake, to the lowest adsorbed product found, in eV", "methods_and_checks": ["Plane-wave PAW DFT on slabs in the DFT code, with no zero-point terms. A learned potential proposed the structures, r²SCAN+rVV10 converged them, and any other method is a single point on those. This sort of step hasn't been checked against measurements. In a related check of 14 measured bonds of H, O, Cl and I atoms to metals, r²SCAN+rVV10 overbound by a mean 12% (28% in the four with a halogen), where RPBE erred by 5%. RPBE has no dispersion term, so can put a state that dispersion binds, as it does a large adsorbed molecule, far too high. The methods' agreement is therefore also counted without it."], "members": [{"member": "0", "note": "Its own record lists a doubt.", "r²SCAN+rVV10": 0.35, "rev-vdW-DF2": 0.33, "RPBE": 0.21}, {"member": "1", "note": "Its own record lists a doubt. It counts from a form of the surface 0.18 eV below the prepared one.", "r²SCAN+rVV10": 0.08, "rev-vdW-DF2": 0.0, "RPBE": -0.06}, {"member": "2", "note": "Its own record lists a doubt. It counts from a form of the surface 0.15 eV below the prepared one.", "r²SCAN+rVV10": 0.88, "rev-vdW-DF2": 0.95, "RPBE": 1.02}, {"member": "3", "note": "Its own record lists a doubt. One of its adsorbed product's ligands still sits in a hollow of the terrace.", "r²SCAN+rVV10": 0.22, "rev-vdW-DF2": 0.18, "RPBE": 0.06}, {"member": "4", "note": "No minimum of the adsorbed product was found."}], "agreement": {"margin": 0.03, "all methods but RPBE": {"on_each_member's_sign": {"agree": 3, "disagree": 0, "too_close_to_tell": 1}, "on_each_pair's_order": {"agree": 6, "disagree": 0}}, "all methods": {"on_each_member's_sign": {"agree": 3, "disagree": 1}, "on_each_pair's_order": {"agree": 6, "disagree": 0}}, "rev-vdW-DF2 against r²SCAN+rVV10": {"on_each_member's_sign": {"agree": 3, "disagree": 0, "too_close_to_tell": 1}, "on_each_pair's_order": {"agree": 6, "disagree": 0}, "mean_difference": -0.0175, "mean_absolute_difference_as_percent_of_the_mean_size": 13.7, "mean_absolute_difference_in_changes_between_members_as_percent_of_their_mean_size": 18.6}, "RPBE against r²SCAN+rVV10": {"on_each_member's_sign": {"agree": 3, "disagree": 1}, "on_each_pair's_order": {"agree": 6, "disagree": 0}, "mean_difference": -0.075, "mean_absolute_difference_as_percent_of_the_mean_size": 37.9, "mean_absolute_difference_in_changes_between_members_as_percent_of_their_mean_size": 35.6}}}, {"quantity": "the desorption energy of the lowest adsorbed product found, in eV", "methods_and_checks": ["Plane-wave PAW DFT on slabs in the DFT code, with no zero-point terms. A learned potential proposed the structures, r²SCAN+rVV10 converged them, and any other method is a single point on those. This sort of step hasn't been checked against measurements. In a related check of 14 measured bonds of H, O, Cl and I atoms to metals, r²SCAN+rVV10 overbound by a mean 12% (28% in the four with a halogen), where RPBE erred by 5%. RPBE has no dispersion term, so can put a state that dispersion binds, as it does a large adsorbed molecule, far too high. The methods' agreement is therefore also counted without it."], "members": [{"member": "0", "note": "Its own record lists a doubt.", "r²SCAN+rVV10": 5.2, "rev-vdW-DF2": 5.78, "RPBE": 4.53}, {"member": "1", "note": "Its own record lists a doubt.", "r²SCAN+rVV10": 5.68, "rev-vdW-DF2": 6.05, "RPBE": 4.55}, {"member": "2", "note": "Its own record lists a doubt.", "r²SCAN+rVV10": 5.28, "rev-vdW-DF2": 5.25, "RPBE": 3.36}, {"member": "3", "note": "Its own record lists a doubt. One of its adsorbed product's ligands still sits in a hollow of the terrace.", "r²SCAN+rVV10": 5.91, "rev-vdW-DF2": 5.73, "RPBE": 3.57}, {"member": "4", "note": "No minimum of the adsorbed product was found."}], "agreement": {"margin": 0.03, "all methods but RPBE": {"on_each_member's_sign": {"agree": 4, "disagree": 0}, "on_each_pair's_order": {"agree": 3, "disagree": 3}}, "all methods": {"on_each_member's_sign": {"agree": 4, "disagree": 0}, "on_each_pair's_order": {"agree": 2, "disagree": 3, "too_close_to_tell": 1}}, "rev-vdW-DF2 against r²SCAN+rVV10": {"on_each_member's_sign": {"agree": 4, "disagree": 0}, "on_each_pair's_order": {"agree": 3, "disagree": 3}, "mean_difference": 0.185, "mean_absolute_difference_as_percent_of_the_mean_size": 5.3, "mean_absolute_difference_in_changes_between_members_as_percent_of_their_mean_size": 105.9}, "RPBE against r²SCAN+rVV10": {"on_each_member's_sign": {"agree": 4, "disagree": 0}, "on_each_pair's_order": {"agree": 2, "disagree": 3, "too_close_to_tell": 1}, "mean_difference": -1.52, "mean_absolute_difference_as_percent_of_the_mean_size": 27.5, "mean_absolute_difference_in_changes_between_members_as_percent_of_their_mean_size": 229.2}}}, {"quantity": "the reaction energy, to the product in the gas, in eV", "methods_and_checks": ["Plane-wave PAW DFT on slabs in the DFT code, with no zero-point terms. A learned potential proposed the structures, r²SCAN+rVV10 converged them, and any other method is a single point on those. This sort of step hasn't been checked against measurements. In a related check of 14 measured bonds of H, O, Cl and I atoms to metals, r²SCAN+rVV10 overbound by a mean 12% (28% in the four with a halogen), where RPBE erred by 5%. RPBE has no dispersion term, so can put a state that dispersion binds, as it does a large adsorbed molecule, far too high. The methods' agreement is therefore also counted without it."], "members": [{"member": "0", "note": "Its own record lists a doubt.", "r²SCAN+rVV10": 5.54, "rev-vdW-DF2": 6.1, "RPBE": 4.73}, {"member": "1", "note": "Its own record lists a doubt. It counts from a form of the surface 0.18 eV below the prepared one.", "r²SCAN+rVV10": 5.76, "rev-vdW-DF2": 6.06, "RPBE": 4.49}, {"member": "2", "note": "Its own record lists a doubt. It counts from a form of the surface 0.15 eV below the prepared one.", "r²SCAN+rVV10": 6.16, "rev-vdW-DF2": 6.2, "RPBE": 4.38}, {"member": "3", "note": "Its own record lists a doubt. One of its adsorbed product's ligands still sits in a hollow of the terrace.", "r²SCAN+rVV10": 6.13, "rev-vdW-DF2": 5.91, "RPBE": 3.62}, {"member": "4", "note": "Its own record lists a doubt.", "r²SCAN+rVV10": 8.25, "rev-vdW-DF2": 7.64, "RPBE": 5.31}], "agreement": {"margin": 0.03, "all methods but RPBE": {"on_each_member's_sign": {"agree": 5, "disagree": 0}, "on_each_pair's_order": {"agree": 6, "disagree": 3, "too_close_to_tell": 1}}, "all methods": {"on_each_member's_sign": {"agree": 5, "disagree": 0}, "on_each_pair's_order": {"agree": 4, "disagree": 5, "too_close_to_tell": 1}}, "rev-vdW-DF2 against r²SCAN+rVV10": {"on_each_member's_sign": {"agree": 5, "disagree": 0}, "on_each_pair's_order": {"agree": 6, "disagree": 3, "too_close_to_tell": 1}, "mean_difference": 0.014, "mean_absolute_difference_as_percent_of_the_mean_size": 5.4, "mean_absolute_difference_in_changes_between_members_as_percent_of_their_mean_size": 49.1}, "RPBE against r²SCAN+rVV10": {"on_each_member's_sign": {"agree": 5, "disagree": 0}, "on_each_pair's_order": {"agree": 4, "disagree": 5, "too_close_to_tell": 1}, "mean_difference": -1.86, "mean_absolute_difference_as_percent_of_the_mean_size": 29.2, "mean_absolute_difference_in_changes_between_members_as_percent_of_their_mean_size": 94.5}}}]}